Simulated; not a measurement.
{"formula": "TlAgPbAs2S5", "space_group": "P-1", "property": "Bader charges", "method": {"name": "r²SCAN+rVV10, with Bader's analysis of the density", "program": "our DFT code", "known_error": "In our tests on over 100 crystals, our DFT code's and VASP's mean charges of an element differed by 0.01 e in the median, and by about 0.3 e at most, in perchlorates, where our DFT code's match a calculation with all the electrons."}, "notes": ["Sites are numbered by element in the order of the structure's list, and are given only where an element's atoms differ by 0.05 e or more.", "A Bader charge is not an oxidation state: in a salt it's usually smaller, and in an alloy it also counts how the atoms share the space.", "Our own script averages the atoms' charges, and gives any maximum of the density on a bond between two like atoms of a non-metal or metalloid to those atoms.", "The values leave out spin–orbit coupling.", "The remaining notes are on the crystal's structure and ground state.", "r²SCAN+rVV10 puts Cu's and Ag's filled d levels too high, so such a compound's gap is typically 0.6 to 1.1 eV too narrow, and can close."], "structure": {"cell": {"a": 7.838, "b": 8.058, "c": 9.126, "alpha": 64.81, "beta": 74.83, "gamma": 66.86}, "sites": [["Tl", "2i", 0.1973, 0.3558, 0.3671], ["Ag", "2i", 0.3931, 0.7433, 0.4092], ["Pb", "2i", 0.2527, 0.0358, 0.906], ["As", "2i", 0.0459, 0.8835, 0.6923], ["As", "2i", 0.391, 0.4651, 0.8638], ["S", "2i", 0.1206, 0.8457, 0.2543], ["S", "2i", 0.1283, 0.6783, 0.9524], ["S", "2i", 0.2802, 0.4287, 0.6786], ["S", "2i", 0.3199, 0.9363, 0.5887], ["S", "2i", 0.3701, 0.2, 0.0841]], "relaxed_in": "r²SCAN+rVV10", "starting_structure": "a calculated one from the Materials Project"}, "values": {"mean_charges_e": {"Tl": 0.65, "Ag": 0.4, "Pb": 1.12, "As": 0.81, "S": -0.76}, "charges_of_unlike_sites_e": {"S1": -0.78, "S2": -0.67, "S3": -0.76, "S4": -0.76, "S5": -0.8}, "mean_basin_volumes_Å3": {"Tl": 29.8, "Ag": 20.5, "Pb": 23.3, "As": 19.0, "S": 25.3}}, "ground_state": {"method": "r²SCAN+rVV10", "program": "our DFT code", "energy_above_hull_meV_per_atom": 0, "magnetic_order": "none"}, "run_times": {"this_property": ["Our DFT code, r²SCAN+rVV10 single point with Bader charges (20 atoms, 80 k-points): 34 s on 16 vCPUs (Intel Xeon)."]}}